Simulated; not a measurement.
{"formula": "Mn2FeWO6", "space_group": "P1", "property": "effective masses", "method": {"name": "r²SCAN+U without spin–orbit coupling or phonons, as the bare bands' conductivity masses, averaged over each edge's carriers at 300 K", "program": "The DFT code and BoltzTraP2 26.3.1"}, "notes": ["A carrier's mass is the harmonic mean over directions.", "The distance to the next band is the least at one k-point, among the states within 0.1 eV of the edge.", "Spin–orbit coupling on its heavy atoms can change the masses markedly.", "The moments are held in their order, which a real crystal may have lost at 300 K. Another order, even of nearly the same energy, can halve or double a heavy mass.", "Values are capped at 50 mₑ. A heavier mass is only rough, and the interpolation's noise can make it far too light.", "These masses can depend strongly on the U, and with the same U two codes differed by a quarter in one of our tests. Real carriers in such a crystal may hop as small polarons, which are left out.", "The remaining notes are on the crystal's structure and ground state.", "In our tests on oxides, the gap in r²SCAN with a U missed measured ones by 0.5 eV on average, and was about as often too wide as too narrow.", "With spin–orbit coupling a gap in r²SCAN+U is usually too narrow, so it needn't be nearer the real one than the gap without.", "r²SCAN+U can choose the wrong magnetic order, or give one to a crystal that really has none.", "With a U, an order of the d orbitals can distort a crystal far more than it really does."], "caution": "Some of these results are doubtful; see the notes after them.", "values": {"electron_mass_mₑ": 3.2, "electron_masses_by_direction_mₑ": {"at 38° from the normal to the bc plane": 1.9, "at 26° from a": 3.1, "at 2° from the normal to the ab plane": 15}, "electron_density_of_states_mass_mₑ": 5.0, "effective_density_of_conduction_states_at_300_K_per_cm3": 2.8e+20, "distance_to_the_next_conduction_band_of_its_spin_eV": 0.08, "hole_mass_mₑ": 34, "hole_masses_by_direction_mₑ": {"at 31° from b": 19, "at 37° from a": 38, "at 37° from the normal to the ab plane": "over 50"}, "hole_density_of_states_mass_mₑ": 19, "effective_density_of_valence_states_at_300_K_per_cm3": 2.1e+21, "distance_to_the_next_valence_band_of_its_spin_eV": 0.54}, "structure": {"cell": {"a": 5.286, "b": 5.292, "c": 5.53, "alpha": 117.43, "beta": 91.47, "gamma": 119.3}, "sites": [["Mn", "1a", 0, 0, 0], ["Mn", "1a", 0.4924, 0.9878, 0.4832], ["Fe", "1a", 0.7721, 0.5458, 0.3273], ["W", "1a", 0.2812, 0.5622, 0.8446], ["O", "1a", 0.0814, 0.7246, 0.1222], ["O", "1a", 0.1636, 0.7042, 0.6334], ["O", "1a", 0.3989, 0.4705, 0.1294], ["O", "1a", 0.5325, 0.4597, 0.6456], ["O", "1a", 0.6447, 0.0335, 0.1154], ["O", "1a", 0.9291, 0.1087, 0.6475]], "relaxed_in": "r²SCAN+U (U = 1.7 eV on Mn, 2.5 eV on Fe and 3 eV on W)", "starting_structure": "a calculated one from the Materials Project"}, "ground_state": {"method": "r²SCAN+U", "program": "dft", "energy_above_hull_meV_per_atom": 33, "magnetic_order": "antiferromagnetic"}, "notes_on_the_results": {"notes": ["Holes: 19.1 mₑ at 31° from b, 38.0 at 37° from a and 120 at 37° from the normal to the ab plane, with a harmonic mean of 34.3. Their density-of-states mass, with all bands and valleys, is 19.2 mₑ. At the edge's own wavevector, the next band of its spin lies 0.75 eV lower. Among the states within 0.1 eV of the edge, that vertical distance falls to about 0.54 eV.", "The magnetic cell is twice as large as the crystal's primitive cell. That folds the bands, so the next band can be the same one, brought from another wavevector.", "The remaining notes are on the crystal's structure and ground state.", "The crystal's relaxation began in space group R3 with 10 atoms in the primitive cell, and didn't keep that symmetry.", "The lowest calculated mixture of competing phases rests on the fitted energy of Fe, with which that metal's compounds are usually off by 0.1 eV for each of its atoms, and seldom by over 0.3. Alloys and other metal-rich compounds of Fe are left out in r²SCAN+U, and one of them might lower the mixture."], "on_the_method": {"known_error": "We have no test on magnets or on bands as narrow as its electrons' and holes', whose masses depend strongly on the functional and the U, and whose real carriers often hop as small polarons."}}, "run_times": {"this_property": ["r²SCAN+U single point with band energies, 6 runs (20 atoms, 196 k-points, spin-polarised): from 38 s (bands at 2 k-points) to 3.4 min (bands at 310 k-points) on 16 vCPUs, summing to 12 min.", "BoltzTraP2, band interpolation and Boltzmann transport (20 atoms, 12 bands, 469 irreducible k-points): 12 s on 4 vCPUs (Intel Xeon).", "Together these used 3.3 vCPU-hours."]}}